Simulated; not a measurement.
{"material": "amorphous Al₀.₇Nb₀.₃O₁.₈ on 4H-SiC", "family": "amorphous insulators on GaN and silicon carbide", "design": {"channel": "4H-SiC", "host": "Al", "guest": "Nb", "share": 0.3, "nitrogen": 0}, "what": "one cell of amorphous Al₀.₇Nb₀.₃O₁.₈", "formula": "Al28Nb12O72", "method": "Quenched from the melt with the learned potential PET-MAD, which also gave the vibrations, and relaxed with its cell in r²SCAN (our DFT code). The gap with vibrations is from one snapshot, so its difference from the gap at rest is noisy. A gap is at Γ. It passes over one filled level for every 20 anions, and up to as many empty ones that are spread over fewer than ten atoms. The number of empty levels that are passed over is 4 in r²SCAN, 3 in HSE06, and in dielectric-dependent PBE0 3 at rest and 3 in the snapshot. So those four gaps may not all end on the same level. With 3 empty levels passed over in each, and the same filled ones, the gaps would be 3.90, 5.10, 6.58 and 6.35 eV. Our DFT code is version 0.2.0, and VASP is version 6.6.1, in our patched build r10. PET-MAD gives forces in two ways, as the gradient of its energy and by a quicker direct prediction, which needn't agree with it. This cell was quenched with the gradient, and the glasses in the method's own check against measurements with the direct forces. The optical permittivity is from r²SCAN in VASP.", "check_against_measurements": {"summary": "Barriers for holes were compared with 18 photoemission values from three groups, mostly of simple oxides on GaN. A change of insulator within one group's values was 0.63 eV off, against 1.03 eV for predicting no change, but among the metal oxides alone it was hardly better than predicting no change. Barriers for electrons failed the same check (1.6 eV off, no better than no change), and oxynitrides, the interface's own dipole and the other properties are unchecked.", "properties": {"barrier for holes": {"bar": "missed, with an error in a change of 0.63 eV, where 0.5 was allowed and predicting no change gives 1.03", "least_change_taken_as_resolved": "0.65 eV"}}, "failed": {"barrier for electrons": "an error in a change of 1.63 eV, against a bar of 0.50 and 1.60 for predicting no change"}}, "known_limit": "Against 12 measured cases on GaN and SiC, ten of this method's conduction edges were within about 0.8 eV, as often high as low. MgO's was about 3 eV too low, and that of an oxide of Al and Ti 1.5 eV too high. So a change in the barrier for electrons between insulators was no better than predicting none.", "caveats": ["By our own rule, a cell is partly crystallised if its cations' strongest Bragg peak is over half a perfect crystal's. Glassy ones have 0.15 to 0.4 of it, and some lie between.", "The hybrid's gaps of these glasses can miss those of real films by about 2 eV either way. Silica's is 9.9 eV against a measured 8.9 (Afanas'ev and Stesmans, 2000), and MgO's barriers on GaN are 2.3 eV for holes and 0.1 for electrons, against a measured 1.2 and 2.8 (Supardan and colleagues, 2019)."], "quench_ps": 13.8, "partly_crystallised": false, "density_g_cm3": 3.499, "optical_permittivity_zz": 3.112, "gap_ev": {"r2scan": 3.933, "hse06": 5.1, "dielectric_dependent_pbe0": 6.584, "dielectric_dependent_pbe0_with_vibrations": 6.352}, "cations": {"Al": {"anions_around": 4.536, "median_bond_angstrom": 1.801}, "Nb": {"anions_around": 5.417, "median_bond_angstrom": 1.972}}, "largest_force_left_ev_angstrom": 0.057, "structure_from_learned_potential": {"lattice_angstrom": [[11.33, 0.0, 0.0], [0.0, 11.33, 0.0], [0.0, 0.0, 11.33]], "sites_fractional": [["O", 0.7018, 0.3396, 0.8723], ["Al", 0.4602, 0.7133, 0.8096], ["Al", 0.7446, 0.7395, 0.7787], ["Al", 0.2886, 0.5609, 0.3876], ["Al", 0.297, 0.9068, 0.1663], ["O", 0.2129, 0.6485, 0.0759], ["O", 0.4509, 0.695, 0.6258], ["O", 0.1402, 0.5001, 0.6911], ["Al", 0.3757, 0.3287, 0.9592], ["O", 0.2845, 0.6984, 0.4716], ["O", 0.5442, 0.0856, 0.24], ["Nb", 0.433, 0.7727, 0.3981], ["Al", 0.281, 0.9313, 0.8714], ["O", 0.9809, 0.1578, 0.8536], ["O", 0.3393, 0.2345, 0.3443], ["O", 0.0878, 0.1741, 0.3125], ["O", 0.4008, 0.8172, 0.2407], ["O", 0.7772, 0.133, 0.8142], ["O", 0.2597, 0.2547, 0.6427], ["Al", 0.9022, 0.6549, 0.9741], ["Nb", 0.2572, 0.6452, 0.6406], ["Nb", 0.6375, 0.3446, 0.0552], ["Al", 0.8178, 0.6427, 0.5301], ["Al", 0.4077, 0.2064, 0.6852], ["O", 0.4443, 0.5974, 0.3716], ["O", 0.7517, 0.9323, 0.427], ["Nb", 0.6378, 0.3394, 0.5258], ["O", 0.5583, 0.5819, 0.1589], ["O", 0.4182, 0.874, 0.8042], ["Al", 0.9191, 0.432, 0.1281], ["O", 0.7922, 0.0451, 0.62], ["Al", 0.4955, 0.4857, 0.2731], ["O", 0.0032, 0.0495, 0.1078], ["O", 0.5003, 0.7539, 0.9635], ["O", 0.2793, 0.4854, 0.5238], ["O", 0.9247, 0.5838, 0.1094], ["Nb", 0.6195, 0.7207, 0.0921], ["O", 0.6705, 0.1849, 0.0616], ["Nb", 0.9333, 0.1378, 0.2313], ["O", 0.5733, 0.9418, 0.6307], ["Al", 0.5584, 0.35, 0.7975], ["O", 0.9299, 0.3789, 0.7402], ["Al", 0.0144, 0.8959, 0.1167], ["Al", 0.5736, 0.5929, 0.6307], ["O", 0.0719, 0.4176, 0.1748], ["O", 0.3265, 0.468, 0.255], ["O", 0.9327, 0.8547, 0.2422], ["O", 0.7889, 0.0494, 0.225], ["Al", 0.8008, 0.8282, 0.3197], ["Al", 0.1255, 0.852, 0.7329], ["O", 0.5225, 0.344, 0.1877], ["O", 0.7522, 0.4338, 0.1114], ["O", 0.2628, 0.8298, 0.6546], ["O", 0.0955, 0.7071, 0.6827], ["O", 0.2617, 0.4133, 0.0095], ["Al", 0.2309, 0.1221, 0.3449], ["O", 0.5932, 0.7713, 0.4383], ["O", 0.9907, 0.7894, 0.0086], ["O", 0.8012, 0.3453, 0.536], ["O", 0.567, 0.2241, 0.6755], ["O", 0.5135, 0.4088, 0.9498], ["O", 0.7423, 0.6952, 0.9898], ["O", 0.5621, 0.4026, 0.3998], ["O", 0.0457, 0.5932, 0.9], ["O", 0.1849, 0.0093, 0.7718], ["O", 0.1497, 0.6086, 0.3134], ["O", 0.3981, 0.9077, 0.4798], ["Al", 0.1231, 0.7062, 0.9669], ["Al", 0.932, 0.4043, 0.5861], ["Al", 0.4949, 0.9158, 0.9574], ["O", 0.7638, 0.7643, 0.6191], ["O", 0.9304, 0.3609, 0.9862], ["O", 0.0917, 0.8298, 0.4433], ["O", 0.9761, 0.9039, 0.7463], ["O", 0.3011, 0.0483, 0.2304], ["O", 0.6058, 0.9231, 0.0659], ["Al", 0.1879, 0.3858, 0.5982], ["Nb", 0.8708, 0.2893, 0.8613], ["Al", 0.6592, 0.0477, 0.1417], ["Nb", 0.0504, 0.7461, 0.3265], ["O", 0.149, 0.8529, 0.1898], ["O", 0.3296, 0.6268, 0.7898], ["O", 0.5525, 0.4397, 0.668], ["O", 0.8909, 0.2856, 0.2005], ["O", 0.0329, 0.1251, 0.6267], ["O", 0.0567, 0.3314, 0.5224], ["O", 0.409, 0.2833, 0.8168], ["O", 0.6955, 0.7812, 0.2221], ["O", 0.6079, 0.6616, 0.7725], ["O", 0.9314, 0.558, 0.5947], ["Al", 0.0446, 0.1765, 0.4717], ["Al", 0.7683, 0.0832, 0.4667], ["Al", 0.4042, 0.9095, 0.6365], ["Nb", 0.9267, 0.0552, 0.7319], ["O", 0.6893, 0.557, 0.535], ["O", 0.1809, 0.8173, 0.88], ["O", 0.7178, 0.8936, 0.8155], ["O", 0.6537, 0.1863, 0.4612], ["O", 0.383, 0.2073, 0.0554], ["O", 0.366, 0.0629, 0.656], ["Al", 0.0077, 0.5884, 0.7446], ["Al", 0.6694, 0.8591, 0.5382], ["O", 0.9049, 0.1316, 0.4151], ["O", 0.8676, 0.6538, 0.8109], ["Al", 0.2081, 0.1, 0.6416], ["Nb", 0.6512, 0.0321, 0.7605], ["Nb", 0.4278, 0.1917, 0.2129], ["Nb", 0.2051, 0.4965, 0.138], ["O", 0.8779, 0.709, 0.3979], ["O", 0.1836, 0.09, 0.487], ["O", 0.5376, 0.0496, 0.8728], ["O", 0.3448, 0.9415, 0.0146]]}, "structure_after_r2scan": {"lattice_angstrom": [[11.417, 0.079, 0.081], [0.079, 11.021, 0.191], [0.081, 0.191, 11.403]], "sites_fractional": [["O", 0.697, 0.3434, 0.8705], ["Al", 0.4609, 0.7053, 0.8302], ["Al", 0.7371, 0.7329, 0.7854], ["Al", 0.2886, 0.5662, 0.3887], ["Al", 0.2973, 0.9061, 0.1606], ["O", 0.2073, 0.6401, 0.0762], ["O", 0.4644, 0.7199, 0.6006], ["O", 0.1417, 0.4978, 0.6907], ["Al", 0.3753, 0.3262, 0.9618], ["O", 0.281, 0.7041, 0.4724], ["O", 0.5493, 0.0773, 0.2489], ["Nb", 0.4367, 0.7804, 0.3983], ["Al", 0.2829, 0.9263, 0.8659], ["O", 0.9807, 0.1608, 0.8509], ["O", 0.3387, 0.2311, 0.3427], ["O", 0.0876, 0.1644, 0.3092], ["O", 0.4009, 0.818, 0.2387], ["O", 0.7771, 0.1315, 0.8199], ["O", 0.2607, 0.2513, 0.6455], ["Al", 0.8995, 0.6555, 0.9665], ["Nb", 0.2558, 0.6451, 0.6375], ["Nb", 0.6311, 0.3446, 0.0542], ["Al", 0.8158, 0.6462, 0.5267], ["Al", 0.4072, 0.2023, 0.6923], ["O", 0.4427, 0.6018, 0.3726], ["O", 0.755, 0.941, 0.4355], ["Nb", 0.6391, 0.3487, 0.5293], ["O", 0.5653, 0.5854, 0.1644], ["O", 0.4201, 0.8656, 0.8055], ["Al", 0.9144, 0.4277, 0.1257], ["O", 0.7945, 0.0541, 0.6271], ["Al", 0.4949, 0.4882, 0.276], ["O", 0.0024, 0.0556, 0.1014], ["O", 0.4998, 0.7503, 0.974], ["O", 0.2807, 0.4851, 0.5249], ["O", 0.9139, 0.5825, 0.1027], ["Nb", 0.6291, 0.7255, 0.0943], ["O", 0.6748, 0.1823, 0.0651], ["Nb", 0.9349, 0.1288, 0.2328], ["O", 0.5754, 0.9485, 0.6274], ["Al", 0.5537, 0.3543, 0.7978], ["O", 0.9315, 0.3918, 0.7427], ["Al", 0.0208, 0.8969, 0.1103], ["Al", 0.5742, 0.6033, 0.6274], ["O", 0.0629, 0.4167, 0.1837], ["O", 0.3275, 0.4695, 0.2612], ["O", 0.9437, 0.8655, 0.2422], ["O", 0.7897, 0.0266, 0.2268], ["Al", 0.8029, 0.8585, 0.3109], ["Al", 0.1247, 0.85, 0.7361], ["O", 0.5216, 0.3453, 0.1912], ["O", 0.7468, 0.4303, 0.1053], ["O", 0.2629, 0.8291, 0.6559], ["O", 0.0947, 0.706, 0.6815], ["O", 0.2595, 0.3979, 0.0279], ["Al", 0.2325, 0.1164, 0.3442], ["O", 0.5981, 0.7838, 0.4199], ["O", 0.9903, 0.7908, 0.0056], ["O", 0.8037, 0.3382, 0.5462], ["O", 0.5663, 0.224, 0.6812], ["O", 0.5075, 0.4147, 0.9475], ["O", 0.7401, 0.7012, 0.975], ["O", 0.5646, 0.4077, 0.4007], ["O", 0.0431, 0.5905, 0.8973], ["O", 0.1809, 0.0075, 0.7727], ["O", 0.1483, 0.6086, 0.3172], ["O", 0.3966, 0.9188, 0.4754], ["Al", 0.1188, 0.6998, 0.9672], ["Al", 0.9319, 0.4041, 0.5858], ["Al", 0.4931, 0.9175, 0.9569], ["O", 0.7492, 0.7579, 0.62], ["O", 0.927, 0.3559, 0.9863], ["O", 0.0898, 0.84, 0.4431], ["O", 0.9749, 0.8979, 0.756], ["O", 0.3022, 0.0484, 0.2262], ["O", 0.6015, 0.9222, 0.0665], ["Al", 0.1869, 0.3832, 0.5969], ["Nb", 0.8668, 0.2922, 0.861], ["Al", 0.6601, 0.0422, 0.1455], ["Nb", 0.0469, 0.7502, 0.3342], ["O", 0.1526, 0.8523, 0.1823], ["O", 0.3452, 0.6187, 0.7757], ["O", 0.5469, 0.4457, 0.6652], ["O", 0.8851, 0.279, 0.2032], ["O", 0.031, 0.1204, 0.6246], ["O", 0.0578, 0.3317, 0.5211], ["O", 0.4051, 0.2859, 0.8183], ["O", 0.7154, 0.7838, 0.2131], ["O", 0.5997, 0.6563, 0.7745], ["O", 0.9333, 0.562, 0.5873], ["Al", 0.0445, 0.1732, 0.4701], ["Al", 0.7706, 0.0923, 0.477], ["Al", 0.4115, 0.8975, 0.6326], ["Nb", 0.927, 0.0547, 0.7361], ["O", 0.6901, 0.5536, 0.5336], ["O", 0.187, 0.8069, 0.8784], ["O", 0.7115, 0.8909, 0.8134], ["O", 0.653, 0.1926, 0.4657], ["O", 0.4067, 0.2007, 0.0552], ["O", 0.3678, 0.0559, 0.6617], ["Al", 0.005, 0.5815, 0.7429], ["Al", 0.6628, 0.8599, 0.5333], ["O", 0.906, 0.13, 0.4149], ["O", 0.8653, 0.6477, 0.8057], ["Al", 0.2122, 0.095, 0.6399], ["Nb", 0.6498, 0.0368, 0.7573], ["Nb", 0.4325, 0.1864, 0.2164], ["Nb", 0.2011, 0.489, 0.1501], ["O", 0.876, 0.7218, 0.3975], ["O", 0.1854, 0.0892, 0.4877], ["O", 0.5338, 0.0514, 0.8689], ["O", 0.3419, 0.9421, 0.0084]]}, "run_times": ["r²SCAN and HSE06 on the channel's crystal in our DFT code (8 atoms): 8 s on 16 vCPUs (Intel Xeon).", "melt and quench of the insulator on the channel with PET-MAD, 10 runs (292 atoms): 1,236 to 1,705 s each on 16 vCPUs (AMD EPYC, Intel Xeon).", "r²SCAN relaxation of the stack in our DFT code, 10 runs (388 atoms): 157 to 416 s each on 16 vCPUs (AMD EPYC, Intel Xeon).", "melt, quench and vibrations of the glass with PET-MAD, on its energy's gradient, 6 runs (112 atoms): 5,863 to 6,122 s each on 4 vCPUs (AMD EPYC).", "r²SCAN relaxation of the glass in our DFT code, 6 runs (112 atoms): 132 to 457 s each on 16 vCPUs (AMD EPYC).", "levels of the glass in our DFT code, once with HSE06 and twice with dielectric-dependent PBE0, 6 runs (112 atoms): 163 to 801 s each on 16 vCPUs (AMD EPYC, Intel Xeon)."]}